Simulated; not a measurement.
{"material": "amorphous Si₇₉Ge₂₁ oxide", "family": "silicate glasses and oxynitrides", "design": {"base": "Si", "second": "Ge", "second_percent": 21, "third": null, "third_percent": 0, "fourth": null, "fourth_percent": 0, "nitrogen": 0}, "nominal_atomic_percent": {"Ge": 7.0, "O": 66.67, "Si": 26.33}, "method": "One cell of this glass, which learned potentials quenched from the melt and DFT then relaxed. One cell's values scatter about the glass's. Springs kept the hot anions from pairing. So fast a quench leaves more disorder than a real glass has, and the composition may really crystallise or unmix. VASP then calculated the cells in r²SCAN+rVV10 at one k-point, without spin. A cell counts as relaxed if no force is over 0.15 eV/Å. A learned potential proposes how the ions follow a strain or a field, and directions in which it slides are pinned. That can leave one cell's modulus a fifth too high. The moduli are Voigt's averages, an upper bound. Neighbours are counted within 1.32 times the cation's usual distance to its three nearest anions, and their means are over the cations. The mean bond length averages each kind of bond's median. The formation energy is from the elements' crystals and molecules, whose runs had their own cutoff and k-meshes, with no correction. The electrons' responses are plain r²SCAN's. The spectrum is of independent electrons on a finer mesh, with the empty bands raised by HSE06's shift. Tauc's line is fitted where α is 30,000 to 100,000 per cm, and no gap is given where it ends well below the cells' lowest transitions. The index is at 633 nm, from ε∞ in a finite field, with that spectrum's dispersion.", "check_against_measurements": {"summary": "Against measurements on dense films and bulk glasses of oxides and oxynitrides, this method's mean error, and its root-mean-square error in a change, were: density 1% low and 5% (45 cases); Young's modulus 18% low and 21% (29 cases); index 1% high and 3% (34 cases); dielectric constant κ 3% low and 37% (76 cases); Tauc gap 13% low and 23% (31 cases, and 1 with no value). Over amorphous materials of all sorts, they were 1% high and 2% for 50 bond lengths, and 1% high and 13% for 53 coordination numbers. No formation energy or thermal conductivity was compared.", "properties": {"density": {"bar": "met", "least_change_taken_as_resolved": "12%"}, "Young's modulus": {"bar": "missed, with an error in a change of 21% (23% among films), against a bar of 11% and 64% for predicting no change", "least_change_taken_as_resolved": "26%"}, "refractive index": {"bar": "missed, with an error in a change of 4.1% among films, against a bar of 3.5% and 19% for predicting no change", "least_change_taken_as_resolved": "7%"}, "dielectric constant κ": {"bar": "missed, with an error in a change of 37% (45% among films), against a bar of 15% and 90% for predicting no change", "least_change_taken_as_resolved": "45%"}, "Tauc gap": {"bar": "missed, with an error in a change of 23%, against a bar of 9% and 39% for predicting no change", "least_change_taken_as_resolved": "26%"}, "mean bond length": {"bar": "missed, with an error in a change of 2.7% among films, against a bar of 2% and 22% for predicting no change", "least_change_taken_as_resolved": "4%"}, "mean coordination number": {"bar": "missed, with an error in a change of 13% (15% among films), against a bar of 10% and 69% for predicting no change", "least_change_taken_as_resolved": "17%"}}}, "atoms_in_the_cell": {"Ge": 7, "O": 68, "Si": 27}, "density_g_per_cm3": 2.519, "youngs_modulus_gpa": 59.077, "mean_coordination": 4.029, "mean_bond_length_angstrom": 1.649, "formation_energy_ev_per_atom": -2.698, "static_dielectric_constant": 4.151, "refractive_index": 1.492, "tauc_gap_ev": 5.655, "bulk_modulus_gpa": 37.359, "shear_modulus_gpa": 23.89, "electronic_dielectric_constant": 2.198, "hse06_gap_between_levels_at_gamma_ev": 4.893, "failures": [], "structure_from_the_learned_potential": {"cubic_cell_side_angstrom": 11.596, "positions_angstrom": {"Ge": [[11.265, 5.027, 5.779], [3.301, 2.345, 2.533], [11.35, 10.959, 1.532], [3.677, 11.343, 1.031], [2.422, 10.004, 3.359], [1.522, 6.779, 3.961], [6.48, 5.502, 8.839]], "O": [[4.607, 3.955, 5.02], [7.727, 10.45, 1.409], [4.489, 1.657, 3.704], [1.525, 3.008, 8.343], [5.45, 1.763, 6.216], [0.097, 10.602, 11.246], [11.528, 7.995, 10.604], [7.56, 6.137, 3.666], [10.168, 6.02, 9.757], [6.368, 6.79, 1.266], [1.092, 5.537, 9.502], [10.744, 0.989, 1.564], [5.176, 0.318, 0.349], [9.371, 9.414, 11.28], [2.412, 11.015, 4.766], [10.885, 5.052, 0.488], [7.248, 6.392, 7.553], [2.01, 9.457, 6.794], [9.354, 7.534, 4.803], [6.079, 0.492, 8.437], [0.085, 3.822, 2.65], [1.861, 2.005, 3.6], [5.529, 8.281, 8.261], [9.616, 4.975, 5.161], [8.286, 1.779, 9.411], [10.151, 9.925, 2.245], [5.044, 5.837, 3.223], [3.082, 4.101, 2.817], [0.911, 6.299, 2.372], [10.427, 9.837, 8.918], [0.43, 7.649, 8.149], [2.973, 7.793, 8.658], [2.067, 8.416, 3.889], [3.758, 1.663, 8.327], [2.882, 5.944, 4.642], [6.914, 4.306, 1.984], [7.118, 8.513, 6.032], [6.986, 3.876, 8.8], [8.693, 3.979, 10.875], [3.866, 10.209, 2.38], [4.692, 7.473, 10.702], [4.502, 2.771, 1.197], [6.355, 2.562, 10.957], [4.113, 11.146, 6.842], [8.866, 0.368, 3.311], [0.702, 3.749, 5.221], [10.924, 1.808, 4.089], [6.877, 1.697, 1.746], [1.725, 0.542, 7.124], [11.281, 4.773, 7.489], [8.517, 11.324, 7.926], [6.834, 8.742, 11.242], [0.308, 6.567, 5.215], [4.755, 5.803, 8.683], [8.089, 9.612, 3.919], [1.647, 0.794, 9.768], [7.556, 11.102, 10.405], [1.457, 9.825, 9.249], [9.51, 9.588, 6.309], [6.834, 2.781, 4.188], [11.049, 3.566, 9.854], [1.227, 10.418, 2.148], [2.628, 1.055, 1.446], [2.836, 10.507, 11.326], [6.97, 6.223, 10.371], [8.131, 8.749, 8.408], [9.965, 5.924, 2.73], [9.011, 2.863, 2.603]], "Si": [[7.598, 3.072, 10.079], [7.835, 9.944, 11.475], [10.155, 4.646, 10.695], [5.684, 1.855, 0.658], [9.115, 6.11, 4.087], [0.569, 2.856, 3.878], [7.566, 0.385, 9.049], [9.179, 9.869, 7.867], [7.385, 2.915, 2.667], [3.906, 4.929, 3.917], [4.879, 0.877, 7.433], [1.716, 8.656, 8.155], [4.443, 7.358, 9.088], [10.72, 9.384, 10.439], [0.496, 4.17, 8.763], [8.518, 8.817, 5.251], [2.564, 10.938, 6.367], [2.148, 1.519, 8.371], [5.332, 2.513, 4.784], [6.965, 7.991, 7.556], [11.273, 5.26, 2.048], [0.007, 6.775, 9.484], [6.474, 5.766, 2.517], [8.67, 10.483, 2.714], [9.889, 1.544, 2.896], [6.195, 7.274, 11.34], [1.623, 10.913, 10.393]]}}, "structure_relaxed_by_dft": {"cubic_cell_side_angstrom": 11.579, "positions_angstrom": {"Ge": [[11.244, 5.021, 5.781], [3.283, 2.331, 2.526], [11.346, 10.954, 1.532], [3.68, 11.317, 1.02], [2.433, 9.99, 3.357], [1.522, 6.77, 3.966], [6.472, 5.496, 8.817]], "O": [[4.589, 3.924, 5.012], [7.71, 10.436, 1.406], [4.486, 1.638, 3.681], [1.517, 3.004, 8.334], [5.451, 1.733, 6.194], [0.109, 10.59, 11.231], [11.52, 7.985, 10.596], [7.544, 6.121, 3.658], [10.138, 6.02, 9.745], [6.345, 6.783, 1.265], [1.086, 5.534, 9.497], [10.747, 1.008, 1.569], [5.176, 0.314, 0.33], [9.362, 9.404, 11.266], [2.407, 11.015, 4.755], [10.874, 5.061, 0.488], [7.258, 6.389, 7.54], [1.993, 9.442, 6.772], [9.334, 7.515, 4.811], [6.073, 0.492, 8.431], [0.082, 3.818, 2.648], [1.851, 1.988, 3.596], [5.529, 8.264, 8.259], [9.597, 4.954, 5.153], [8.284, 1.78, 9.412], [10.141, 9.924, 2.245], [5.023, 5.817, 3.224], [3.059, 4.091, 2.816], [0.92, 6.292, 2.374], [10.429, 9.841, 8.907], [0.407, 7.639, 8.129], [2.96, 7.774, 8.63], [2.089, 8.401, 3.902], [3.757, 1.67, 8.302], [2.873, 5.927, 4.66], [6.886, 4.3, 1.975], [7.111, 8.525, 6.032], [6.989, 3.871, 8.777], [8.671, 3.981, 10.877], [3.881, 10.194, 2.378], [4.673, 7.453, 10.684], [4.487, 2.761, 1.196], [6.334, 2.572, 10.931], [4.102, 11.117, 6.845], [8.851, 0.381, 3.298], [0.716, 3.757, 5.218], [10.897, 1.821, 4.101], [6.874, 1.697, 1.727], [1.716, 0.542, 7.117], [11.247, 4.767, 7.492], [8.509, 11.316, 7.909], [6.822, 8.725, 11.216], [0.299, 6.564, 5.214], [4.745, 5.789, 8.649], [8.086, 9.602, 3.915], [1.657, 0.791, 9.758], [7.55, 11.09, 10.391], [1.459, 9.804, 9.234], [9.517, 9.582, 6.296], [6.826, 2.773, 4.173], [11.026, 3.565, 9.852], [1.233, 10.374, 2.137], [2.611, 1.039, 1.429], [2.849, 10.47, 11.299], [6.953, 6.207, 10.358], [8.138, 8.743, 8.402], [9.955, 5.922, 2.733], [9.002, 2.875, 2.588]], "Si": [[7.588, 3.074, 10.065], [7.823, 9.928, 11.455], [10.132, 4.65, 10.687], [5.673, 1.853, 0.645], [9.097, 6.097, 4.086], [0.569, 2.856, 3.88], [7.562, 0.389, 9.036], [9.184, 9.865, 7.854], [7.377, 2.914, 2.653], [3.886, 4.911, 3.923], [4.874, 0.867, 7.423], [1.702, 8.638, 8.132], [4.428, 7.341, 9.068], [10.711, 9.376, 10.427], [0.492, 4.165, 8.76], [8.513, 8.813, 5.248], [2.552, 10.922, 6.357], [2.145, 1.52, 8.362], [5.326, 2.489, 4.769], [6.966, 7.988, 7.552], [11.262, 5.26, 2.047], [11.578, 6.77, 9.471], [6.451, 5.761, 2.514], [8.655, 10.476, 2.707], [9.879, 1.557, 2.894], [6.176, 7.263, 11.321], [1.632, 10.89, 10.375]]}}, "run_times": ["melt and quench on the learned potential PET-MAD-S 1.6 (with VASP's single points, to correct its pressure), 6 runs (99 to 102 atoms): 5,044 to 9,309 s each on 4 vCPUs (AMD EPYC, Intel Xeon).", "r²SCAN+rVV10 relaxation in VASP, 6 runs (99 to 102 atoms): 549 to 30,292 s each on 16 vCPUs (AMD EPYC, Intel Xeon).", "r²SCAN response to a field in VASP, 3 runs (99 to 102 atoms): 1,469 to 1,930 s each on 16 vCPUs (AMD EPYC).", "r²SCAN response to a field in VASP (again, by damped steps, as the Born charges had missed their sum rule) (99 atoms): 2,339 s on 16 vCPUs (AMD EPYC).", "r²SCAN+rVV10 force constants in VASP, 3 runs (99 to 102 atoms): 1,141 to 1,911 s each on 16 vCPUs (AMD EPYC).", "r²SCAN+rVV10 elastic constants in VASP, 5 runs (99 to 102 atoms): 1,297 to 2,685 s each on 16 vCPUs (AMD EPYC, Intel Xeon).", "HSE06 levels in VASP, 3 runs (99 to 102 atoms): 192 to 245 s each on 16 vCPUs (AMD EPYC).", "r²SCAN optical spectrum in VASP, 3 runs (99 to 102 atoms): 673 to 955 s each on 16 vCPUs (AMD EPYC)."]}